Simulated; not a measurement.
{"material": "amorphous Ge₂₆As₁₅Se₅₉", "nominal_atomic_percent": {"As": 15.0, "Ge": 26.0, "Se": 59.0}, "how_its_cells_were_made": "A learned potential (a NEP) cooled 6 melts of about 100 atoms (starting temperature 1200 K) at 0.7 K/ps, under 0.3 GPa, and another, PET-MAD, annealed them. VASP, in r²SCAN+rVV10 without spin, then relaxed each glass's atoms and volume at 0 K. The melts were cooled under a load, which was chosen to bring six trial glasses near their measured densities. So fast a quench leaves more disorder than a real glass has, and the composition may really crystallise or unmix.", "cell": "Number 1 of 6. One cell's values scatter about the glass's.", "atoms_in_the_cell": {"As": 14, "Ge": 25, "Se": 57}, "structure": {"method": "A learned potential's quench, last relaxed in r²SCAN+rVV10 by our DFT code.", "cubic_cell_side_angstrom": 14.156, "positions_angstrom": {"As": [[2.7, 11.87, 6.49], [8.03, 0.75, 7.92], [5.62, 2.39, 11.5], [5.2, 2.58, 1.0], [2.0, 6.79, 2.7], [4.11, 8.19, 0.35], [10.44, 6.09, 4.78], [9.55, 1.08, 6.25], [11.93, 12.84, 9.97], [4.15, 7.45, 7.53], [9.16, 9.74, 3.52], [13.46, 9.42, 13.9], [10.65, 7.83, 2.91], [1.95, 12.42, 3.17]], "Ge": [[1.0, 6.48, 0.38], [7.55, 8.49, 4.89], [3.47, 3.7, 8.78], [3.44, 1.85, 2.66], [1.26, 4.2, 11.52], [13.99, 6.98, 3.94], [8.15, 11.64, 6.19], [5.23, 13.39, 4.93], [0.05, 1.93, 8.97], [13.91, 3.15, 3.1], [9.21, 6.63, 10.0], [7.96, 6.22, 13.27], [9.21, 3.39, 11.57], [11.67, 1.11, 2.83], [11.76, 12.42, 0.42], [13.65, 11.83, 11.41], [11.51, 0.7, 11.75], [9.19, 4.01, 4.01], [1.05, 8.35, 7.06], [6.7, 8.69, 11.02], [5.6, 11.27, 12.15], [12.1, 4.69, 9.94], [6.32, 6.17, 2.37], [1.03, 11.99, 8.31], [4.85, 13.8, 13.59]], "Se": [[2.12, 0.15, 1.69], [2.95, 8.44, 5.64], [13.95, 12.75, 13.62], [4.22, 11.74, 3.57], [4.57, 1.71, 9.5], [4.54, 1.49, 4.74], [9.02, 3.38, 6.32], [4.44, 5.03, 7.06], [12.86, 1.84, 4.78], [14.0, 6.44, 6.28], [7.88, 8.29, 9.0], [8.44, 12.57, 8.34], [3.87, 1.94, 13.1], [8.15, 3.89, 13.67], [9.76, 7.32, 12.21], [6.45, 9.99, 6.36], [7.67, 10.17, 12.57], [12.04, 2.8, 8.5], [4.72, 9.85, 10.45], [6.8, 4.11, 3.4], [5.97, 6.7, 12.07], [4.02, 11.54, 13.9], [2.59, 9.03, 2.08], [2.03, 3.69, 3.42], [4.68, 13.03, 7.24], [11.39, 4.14, 12.1], [1.55, 2.99, 7.5], [11.17, 6.52, 8.73], [13.15, 9.53, 11.51], [14.15, 5.73, 10.28], [2.28, 7.83, 9.0], [11.23, 10.1, 0.41], [11.76, 12.9, 2.77], [12.77, 5.22, 2.84], [9.47, 2.01, 2.67], [13.39, 13.78, 8.27], [10.17, 10.59, 5.54], [6.09, 13.53, 11.56], [1.39, 13.48, 5.27], [13.75, 10.21, 7.5], [13.05, 2.11, 1.15], [12.67, 8.93, 3.72], [12.91, 7.09, 14.05], [6.27, 0.46, 1.24], [1.2, 4.17, 13.9], [9.15, 1.17, 10.94], [3.36, 5.0, 10.77], [7.53, 13.07, 4.39], [4.45, 5.81, 0.95], [8.13, 4.52, 9.8], [8.0, 7.36, 1.19], [0.74, 1.88, 11.22], [10.15, 13.59, 13.41], [5.54, 7.82, 3.85], [1.73, 12.05, 10.55], [8.57, 6.74, 6.12], [2.32, 7.72, 12.97]]}}, "density": {"method": "The volume that VASP's r²SCAN+rVV10 gave after the learned potential's quench.", "known_error": "It was about 4% under the measured density in 32 chalcogenide glasses and films.", "g_per_cm3": 4.31}, "thermal_conductivity": {"method": "Calculated by the harmonic theory of Allen and Feldman, in r²SCAN+rVV10 without spin, by our plane-wave PAW DFT code. That relaxed the cell's atoms again at its volume, to 0.003 eV/Å, and found its force constants by perturbation theory, at 300 eV and Γ. They were interpolated to 4×4×4 wavevectors, with the long-ranged forces of the Born charges. A mode's diffusivity sums its couplings to the others by the heat flux, and we gave that sum's delta function a Gaussian's standard deviation of 0.43 meV, which is four spacings of the lower half of the modes. The modes have Bose–Einstein statistics, and the structure is frozen at every temperature. Anharmonicity, the long free paths of sound waves, any electrons' heat and a film's interfaces are left out.", "known_error": "It usually reads low, and it failed its check on changes. For about 35 chalcogenide glasses and films at room temperature, it gave a median of about 0.75 of the measured value, and 0.6 to 1.15 for eight in ten. Most bulk selenides read about 0.7, as did Ge₂Sb₂Te₅, the best-measured film, while one laboratory's films and two Te-rich glasses mostly read high. It followed the changes among bulk Ge–Ga–Se glasses, but among like tellurides it did worse than assuming none. Other temperatures are unchecked, and many such glasses soften or crystallise below 600 K.", "at_300_k_w_per_m_k": 0.165, "along_x_y_and_z_at_300_k_w_per_m_k": [0.151, 0.211, 0.132], "by_temperature_w_per_m_k": {"100 K": 0.145, "150 K": 0.156, "200 K": 0.161, "250 K": 0.163, "300 K": 0.165, "400 K": 0.166, "500 K": 0.167, "600 K": 0.167}}, "dielectric_response": {"method": "Perturbation theory in r²SCAN+rVV10 by our DFT code, on one shifted k-point, with the ions' part from the harmonic modes at Γ. One soft mode can dominate that part in a cell.", "known_error": "These weren't checked against measurements, and defect levels in a quenched cell's gap can inflate them. In 99 chalcogenide cells the electronic constant was a median 6% above that of a method in VASP, and the static one 9%.", "electronic_dielectric_constant": 7.22, "static_dielectric_constant": 9.81, "mean_born_charges_e": {"As": 1.1, "Ge": 2.37, "Se": -1.31}}, "run_times": ["r²SCAN+rVV10 relaxation, perturbation theory with a field and Allen–Feldman sums in our DFT code (96 atoms): 848 s on 16 vCPUs (AMD EPYC)."]}